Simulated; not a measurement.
{"step": "Al(CH3CH(CH2)CH3)2I* → Al(CH3CH(CH2)CH3)2* + I*", "abbreviations": {"CH3CH(CH2)CH3": "isobutyl, C4H9"}, "face": "Al₃Ti(110)", "about": "Part of a network of reactions for the thermal atomic layer deposition of Al3Ti on itself. The slab was cut from the crystal at rev-vdW-DF2's lattice (a = 3.833, c = 8.610 Å), and is 8.1 Å thick, with its lowest 57% of atoms held and Al outermost. In rev-vdW-DF2 it had the lowest surface energy of 23 endings of 9 low-index faces that aren't polar, each in its smallest cell, at chemical potentials midway between those of the film's equilibria with its two neighbouring solids. In rev-vdW-DF2's tests of this slab with Cl, CO and an adatom, a finer k-mesh than the energies' moved an energy of adsorption by up to 0.03 eV (1.9%), a wider cell (where the site was the same) by 0.007 eV (0.5%), and more held layers by 0.07 eV (4.5%), where the percentages are of those energies' mean size.", "method": "Plane-wave PAW DFT in our DFT code. rev-vdW-DF2 made the structures and vibrations, from starts that learned potentials proposed, and r²SCAN+rVV10, optB88-vdW and RPBE are single points on those structures. optB88-vdW is close kin to rev-vdW-DF2, so their agreement shows little, and RPBE has no dispersion, so it binds large fragments too weakly. A star marks what is adsorbed. Each fragment is alone in its cell on a clean face, where a film that grows is crowded and rough. Energies are electronic, with no zero-point energy unless they say so. The slab is Al88Ti24, with its lowest 64 atoms held, in a cell of 1.87 nm² by 27.5 Å, with a dipole correction. Its k-mesh is 2×2 shifted for structures and 2×2 shifted for energies, which are extrapolated from a Gaussian smearing of 0.2 eV. Each energy had a search for lower electronic states. rev-vdW-DF2's also tested for a magnet, and the other methods have spin only where it found one. Wavenumbers are with the slab held still, so by the reduced mass the stretch of a bond to one of its atoms is too low, by up to about half where that atom is much the lighter. Reactants and products are each at their lowest found, and apart, from runs that aren't among those timed here. Free molecules and solids were relaxed in rev-vdW-DF2 too, in cells and meshes of their own, and each method has one cutoff for them and the slab. Atoms count as bonded within 1.22 times the sum of their covalent radii plus 0.1 Å, and hollows of different stacking aren't told apart.", "search": "The learned potential PET-MAD began 18 scans and 40 guesses with the bonds half made, and refined the lowest, which it also tried at 24 other places. Another learned potential climbed from 32 copies of the lowest tops. DFT tried 3 of the lowest paths, and a lower one may exist. Moves between sites and conformers are taken to be faster than the step. One calculator jumped between all these structures, which is the likely cause of any warning on its trajectory's energy.", "known_errors": ["Against 15 barriers of small molecules on Ru, Rh, Ir and NiAl, derived from measurements (three are those of functionals that match molecular beams, one of them RPBE), the mean absolute error was 0.41 eV (46% of the mean size) in rev-vdW-DF2, 0.50 (55%) in r²SCAN+rVV10, 0.35 (39%) in optB88-vdW and 0.16 (18%) in RPBE. On average rev-vdW-DF2 put the 7 from the gas 0.56 eV (77%) too low, the 5 splittings on the surface 0.29 eV (31%) too low and the 3 recombinations 0.28 eV (22%) too high. In rev-vdW-DF2, 29 differences between them of over 0.2 eV (0.87 on average) were 58% off, and 86% had the right sign. So rev-vdW-DF2 missed our pass mark (0.2 eV and 25%, with differences under 50% off and 85% right in sign). RPBE met it. Trends between faces are barely tested. No measured case had a halogen, a precursor or a large ligand, or was on Mo or a silicide.", "In all 26 whole reactions that were checked against tabulated enthalpies (of metal halides, carbonyls and RuO₄), all four methods put the way from the gaseous precursor to the film too far uphill, by a mean 1.6 to 1.9 eV a molecule (47% to 57% of the mean size). Their spread doesn't show this error, and how it's shared among the steps is unknown.", "A random 162 steps were searched again on PET-MAD alone, about three times as hard and from another seed. In rev-vdW-DF2 its top was over 0.1 eV lower (about 14% of a typical barrier) in 24, and that much higher in 11. Only 10 of the lower ones were converged saddles that lead to the products, and those were at most 0.5 eV lower.", "As a test of the program alone, VASP made r²SCAN+rVV10 single points on the same structures for 1099 steps of smaller fragments without spin. Its barriers differed from our DFT code's by a mean 0.004 eV (0.6% of their mean size), and by at most 0.03."], "outcome": "On the lowest proposed path DFT found no saddle, and its start relaxed straight to the products. The top is no stationary point: DFT relaxed it with its reacting coordinates held where PET-MAD's path was highest, and with springs on any other bond within the adsorbate that was about to part. Its distances from the slab were held too, as a first relaxation slid away from that point or was otherwise unsound.", "top_above_the_reactants_eV": {"rev-vdW-DF2": -0.01, "r²SCAN+rVV10": -0.02, "optB88-vdW": 0.01, "RPBE": 0.07, "range": "0.09 eV, of values near zero (0.03 eV without RPBE)"}, "top_above_the_free_molecule_eV": {"rev-vdW-DF2": -1.49, "r²SCAN+rVV10": -1.61, "optB88-vdW": -1.49, "RPBE": 0.03, "range": "1.64 eV, 142% of their mean size (0.12 eV without RPBE)", "signs": "too near zero to tell"}, "reaction_energy_eV": {"rev-vdW-DF2": -0.15, "r²SCAN+rVV10": -0.11, "optB88-vdW": -0.18, "RPBE": -0.36, "range": "0.25 eV, 125% of their mean size (0.07 eV without RPBE)", "signs": "agree"}, "rates": {"about": "By transition-state theory, at kT/h over the highest in free energy of the top and the two sides, with no tunnelling, diffusion or count of equivalent paths. Where two fragments meet, a constant is per site, and is to be multiplied by both coverages. The adsorbate's atoms vibrate harmonically on a rigid slab, with imaginary modes and those under 50 cm⁻¹ raised to that, which understates the entropy of what is loosely bound.", "°C": [200, 300, 400], "forward": {"rev-vdW-DF2_zero_point_change_to_the_top_eV": -0.01, "rev-vdW-DF2_prefactor_over_the_top_at_300_°C_per_s": "1.8e+12", "log10_rate_constant_per_s": {"rev-vdW-DF2": [12.5, 12.4, 12.4], "r²SCAN+rVV10": [12.6, 12.6, 12.5], "optB88-vdW": [12.3, 12.3, 12.3], "RPBE": [11.7, 11.8, 11.9], "range": [0.9, 0.8, 0.6], "range_without_RPBE": [0.3, 0.3, 0.2]}}, "backward": {"rev-vdW-DF2_zero_point_change_to_the_top_eV": 0.0, "rev-vdW-DF2_prefactor_over_the_top_at_300_°C_per_s": "3.0e+11", "log10_rate_constant_per_s": {"rev-vdW-DF2": [10.0, 10.2, 10.4], "r²SCAN+rVV10": [10.5, 10.7, 10.8], "optB88-vdW": [9.5, 9.8, 10.1], "RPBE": [7.0, 7.7, 8.3], "range": [3.5, 3.0, 2.5], "range_without_RPBE": [1.0, 0.9, 0.7]}}, "from_the_gas": {"about": "Of an ideal gas that is trapped at every collision, and then either leaves or takes this step, on 15 sites a nm².", "collisions_per_site_and_s_at_10_Pa": [4900.0, 4500.0, 4100.0], "log10_chance_per_collision": {"rev-vdW-DF2": [0.0, 0.0, 0.0], "r²SCAN+rVV10": [0.0, 0.0, 0.0], "optB88-vdW": [0.0, 0.0, 0.0], "RPBE": [-7.5, -7.3, -7.1], "range": [7.5, 7.3, 7.1], "range_without_RPBE": [0.0, 0.0, 0.0]}}}, "in_rev-vdW-DF2": {"apart": {"Al(CH3CH(CH2)CH3)2I*": "Al to 3 Al and 1 Ti; C to 1 Al; I to 1 Al", "Al(CH3CH(CH2)CH3)2*": "Al to 4 Al and 1 Ti", "I*": "I to 2 Al"}, "along_the_path": {"top": {"eV_against_the_top_on_the_structures_mesh": 0.0, "parting_Al1–I28_Å": 3.67, "bonded": "Al to 3 Al and 1 Ti; C to 1 Al; I to 2 Al"}, "after": {"eV_against_the_top_on_the_structures_mesh": -0.19, "parting_Al1–I28_Å": 4.08, "bonded": "Al to 4 Al and 1 Ti; C to 1 Al; I to 2 Al"}}, "at_the_top": {"bonds_to_the_slab_Å": {"Al1–Al(s)": [2.64, 2.86, 3.02], "Al1–Ti(s)": [2.71], "C15–Al(s)": [2.22], "I28–Al(s)": [2.77, 2.83]}, "own_bonds_Å": {"Al1–C2": 2.0, "C2–C5": 1.54, "C5–C7": 1.53, "C5–C11": 1.53, "Al1–C15": 2.26, "C15–C18": 1.54, "C18–C20": 1.53, "C18–C24": 1.53}, "bader_charge_e": -1.19, "bader_charges_e": {"Al1": 1.09, "C2": -0.67, "C5": 0.08, "C7": 0.02, "C11": 0.03, "C15": -0.84, "C18": 0.08, "C20": 0.03, "C24": 0.0, "I28": -0.69}, "work_function_eV": {"clean": 4.31, "with_it": 4.09}, "d_band_centre_of_the_bonded_atoms_when_clean_eV": 1.23, "largest_move_of_a_slab_atom_Å": 0.15, "wavenumbers_cm-1": "18 31 42 49 57 62 73 94 96 104 113 121 138 175 201 232 235 239 257 286 313 346 361 379 403 428 492 554 583 642 802 816 892 906 919 935 942 944 984 1008 1046 1051 1137 1144 1153 1163 1181 1189 1286 1292 1298 1309 1337 1342 1358 1362 1367 1384 1425 1428 1432 1434 1444 1446 1449 1451 2786 2817 2857 2880 2892 2900 2912 2923 2925 2930 2958 2970 2982 2988 2990 2993 2999 3009", "structure_Å": "Al1 0.00 0.00 1.41; C2 0.68 -1.17 2.88; H3 1.59 -1.57 2.38; H4 1.06 -0.56 3.72; C5 -0.14 -2.35 3.45; H6 -0.87 -2.69 2.68; C7 0.76 -3.55 3.78; H8 1.51 -3.26 4.53; H9 1.30 -3.90 2.89; H10 0.18 -4.39 4.18; C11 -0.92 -1.93 4.69; H12 -1.53 -1.03 4.51; H13 -1.59 -2.73 5.04; H14 -0.22 -1.70 5.51; C15 0.36 2.03 2.34; H16 0.81 3.02 2.11; H17 1.25 1.49 2.73; C18 -0.65 2.26 3.48; H19 -1.08 1.29 3.78; C20 0.07 2.85 4.69; H21 0.52 3.82 4.44; H22 0.89 2.19 5.03; H23 -0.62 2.99 5.54; C24 -1.80 3.17 3.05; H25 -2.50 3.34 3.89; H26 -1.43 4.15 2.73; H27 -2.39 2.72 2.24; I28 -3.52 -0.34 2.42; Ti(s) -0.07 -0.27 -1.28; Al(s) 2.37 0.56 -0.08; Al(s) -2.43 -1.11 0.00; Al(s) 0.16 2.31 0.14; Al(s) -4.63 0.64 0.01"}}, "notes": ["Whatever has over nine atoms other than H is in a wider cell than the rest. Each energy is taken against its own cell's clean slab.", "Past the top further bonds part, to give Al(CH3CH(CH2)CH3)* + CH3CH(CH2)CH3* + I*, so the path doesn't end at the equation's products, and any backward rate follows only from detailed balance.", "No barrier was sought between the gas and its adsorbed state."], "run_times": ["a search for a fragment's poses with the learned potential PET-MAD (140 atoms): 1,115 s on 16 vCPUs (AMD EPYC).", "a search for a step's saddles with the learned potential PET-MAD (140 atoms): 1,909 s on 16 vCPUs (Intel Xeon).", "rev-vdW-DF2 search for a saddle and its ends in our DFT code, with the learned potential PET-MAD choosing the steps, 3 runs (140 atoms): 374 to 3,232 s each on 16 vCPUs (Intel Xeon).", "rev-vdW-DF2 relaxation of a slab in our DFT code (112 atoms): 39 s on 16 vCPUs (AMD EPYC).", "rev-vdW-DF2 single point on a slab in our DFT code, with a search for lower electronic states, 3 runs (112 to 140 atoms): 21 to 337 s each on 16 vCPUs (AMD EPYC, Intel Xeon).", "r²SCAN+rVV10 single point on a slab in our DFT code, with a search for lower electronic states, 2 runs (112 to 140 atoms): 121 to 230 s each on 16 vCPUs (AMD EPYC, Intel Xeon).", "optB88-vdW single point on a slab in our DFT code, with a search for lower electronic states, 2 runs (112 to 140 atoms): 41 to 131 s each on 16 vCPUs (AMD EPYC, Intel Xeon).", "RPBE single point on a slab in our DFT code, with a search for lower electronic states, 2 runs (112 to 140 atoms): 27 to 35 s each on 16 vCPUs (AMD EPYC).", "searches for saddles and their ends with a learned potential, and not DFT (140 atoms): 21 s on one shared H100.", "rev-vdW-DF2 relaxation of a held top in our DFT code, with the learned potential PET-MAD choosing the steps (140 atoms): 120 s on 16 vCPUs (AMD EPYC).", "rev-vdW-DF2 force constants of an adsorbate by finite differences in our DFT code, 5 runs (140 atoms): 531 to 2,088 s each on 16 vCPUs (AMD EPYC, Intel Xeon)."]}